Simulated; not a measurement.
{"formula": "VMoPt4", "space_group": "P4/mmm", "property": "relaxed structure and formation energy", "method": {"name": "r²SCAN", "program": "our DFT code", "known_error": "On magnetic metals in our tests, it missed measured formation enthalpies by 0.08 eV per atom and volumes by 2% on average. Its competing phases and elements may have used any of our builds. Put on one zero, their energies agreed within 0.13 meV per atom in nine of ten, but about one magnetic run in fifty ended in another state."}, "notes": ["A learned potential took the relaxation's first steps, and DFT finished it. No distortion of lower symmetry was looked for, except any that an order of spins or orbitals brings, so the crystal may be unstable against one.", "The values with spin–orbit coupling rest on a further run, with no atom moved and the spins started along c. All the others leave it out. In our tests on six compounds, our DFT code and VASP differed by 0.01 eV per atom on average in the coupling's effect on the formation energy.", "The hull is built from a list of measured and predicted phases of these elements, in the same method. Most of those were relaxed by a learned potential and then loosely by DFT, which in a few left the potential's cell as it was.", "In our tests the cohesive energies of 22 transition metals missed by 0.4 eV per atom on average, and a compound carries its elements' errors in proportion.", "The states at the Fermi level are averaged over about 0.1 eV.", "A label such as Pt1 counts that element's sites, in the structure's order.", "The formation energy is relative to bcc V, bcc Mo and fcc Pt.", "Our list of phases has no other structure of this formula, so none was compared."], "caution": "Some of these results are doubtful; see the notes after them.", "values": {"formation_energy_eV_per_atom": -0.475, "energy_above_hull_meV_per_atom": 26, "cohesive_energy_eV_per_atom": 5.98, "band_gap_eV": 0.0, "states_at_fermi_level_per_eV_per_atom": 0.63, "unenhanced_sommerfeld_coefficient_mJ_per_K2_per_mol_of_atoms": 1.48, "density_g_per_cm3": 17.2, "volume_Å3_per_atom": 14.92, "magnetic_order": "antiferromagnetic", "kind_of_order_is_decided_in_this_method": true, "net_moment_μB_per_formula_unit": 0.0, "formation_energy_with_spin_orbit_eV_per_atom": -0.457, "band_gap_with_spin_orbit_eV": 0.0, "states_at_fermi_level_with_spin_orbit_per_eV_per_atom": 0.66, "dimensions_of_bonding": 3, "is_polar": false, "nearest_neighbours_Å": {"V–Pt": 2.68, "Mo–Pt": 2.74}, "neighbours": {"V": "8 Pt at 2.68 Å and 4 V at 2.74 Å [cuboctahedron]", "Mo": "8 Pt at 2.74 Å and 4 Mo at 2.74 Å [cuboctahedron]", "Pt1": "4 Mo at 2.74 Å and 8 Pt (4 at 2.74 and 4 at 2.90 Å) [cuboctahedron]", "Pt2": "4 V at 2.68 Å and 8 Pt (4 at 2.74 and 4 at 2.90 Å) [cuboctahedron]"}, "lowest_mixture_of_other_formulas": [{"formula": "MoPt2", "space_group": "Immm", "share_of_atoms": 0.5, "formation_energy_eV_per_atom": -0.387, "structure_is_from": "the Materials Project"}, {"formula": "VPt2", "space_group": "Immm", "share_of_atoms": 0.5, "formation_energy_eV_per_atom": -0.615, "structure_is_from": "the Materials Project"}], "energy_above_that_mixture_meV_per_atom": 26}, "structure": {"cell": {"a": 2.744, "c": 11.889}, "sites": [["V", "1a", 0, 0, 0], ["Mo", "1d", 0.5, 0.5, 0.5], ["Pt", "2g", 0, 0, 0.3374], ["Pt", "2h", 0.5, 0.5, 0.1556]], "relaxed_in": "r²SCAN", "before_relaxation": {"source": "a calculated one from the Alexandria database", "space_group": "P4/mmm", "cell": {"a": 2.758, "c": 11.946}, "sites": [["V", "1a", 0, 0, 0], ["Mo", "1d", 0.5, 0.5, 0.5], ["Pt", "2g", 0, 0, 0.3363], ["Pt", "2h", 0.5, 0.5, 0.1525]]}}, "notes_on_the_results": {"notes": ["Only some starts reach its moments, and DFT often gives such a metal moments that the real one lacks, so this one's may not be real."]}, "run_times": {"relaxation_and_ground_state": ["The learned potential PET-OMat, first guess at the structure, which DFT may not use (6 atoms): 7 s on 4 vCPUs (Intel Xeon).", "Our DFT code, r²SCAN single point, 14 runs: from 5 s (6 atoms, 392 k-points, light settings) to 26 s (12 atoms, 200 k-points, spin-polarised, light settings) on 4 vCPUs (AMD EPYC), summing to 2.8 min.", "Our DFT code, r²SCAN single point, 4 runs (spin-polarised): from 12 s (24 atoms, 81 k-points, light settings) to 67 s (24 atoms, 392 k-points) on 16 vCPUs (AMD EPYC), summing to 2.2 min.", "Our DFT code, r²SCAN relaxation, 6 runs (6 atoms, 392 k-points, spin-polarised): from 16 s (2 steps) to 26 s (6 steps) on 4 vCPUs (AMD EPYC), summing to 2.1 min.", "Our DFT code, r²SCAN relaxation, 9 runs: from 8 s (6 atoms, 972 k-points, 5 steps) to 80 s (24 atoms, 392 k-points, spin-polarised, 4 steps) on 16 vCPUs (AMD EPYC), summing to 5.1 min.", "Our DFT code, r²SCAN single point with band energies (24 atoms, 392 k-points, bands at 79 k-points, spin-polarised): 82 s on 16 vCPUs (AMD EPYC).", "Our DFT code, r²SCAN single point with density of states (24 atoms, 81 k-points, 648-point k-mesh for the density of states, spin-polarised): 32 s on 16 vCPUs (AMD EPYC).", "Our DFT code, r²SCAN+SOC single point with density of states (24 atoms, 81 k-points, 648-point k-mesh for the density of states): 2.3 min on 16 vCPUs (AMD EPYC).", "Together these used 3.4 vCPU-hours."]}}